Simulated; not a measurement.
{"formula": "LaPtAuIn", "space_group": "F-43m", "property": "Mössbauer parameters", "of": {"nucleus": "197Au"}, "method": {"name": "r²SCAN", "program": "dft", "known_error": "In our tests on ten salts, and no alloy, its splittings missed the measured ones by 0.4 mm/s on average, and by as much where they were small."}, "notes": ["The parameters are for atoms at rest. They are calculated with harder PAW data than usual. Velocities are for the γ ray of 77.3 keV.", "The line was fitted to shifts from −1.47 to +2.45 mm/s, so one outside that range may be further off.", "The values leave out spin–orbit coupling."], "structure": {"cell": {"a": 7.1}, "sites": [["La", "4a", 0, 0, 0], ["Pt", "4c", 0.25, 0.25, 0.25], ["Au", "4d", 0.75, 0.75, 0.75], ["In", "4b", 0.5, 0.5, 0.5]], "relaxed_in": "r²SCAN", "starting_structure": "a calculated one from the Alexandria database"}, "values": {"sites": {"Au": {"isomer_shift_mm_per_s": null, "quadrupole_splitting_mm_per_s": 0}}}, "ground_state": {"method": "r²SCAN", "program": "dft", "energy_above_hull_meV_per_atom": 127, "magnetic_order": "none"}, "notes_on_the_results": {"notes": ["At Au the isomer shift comes out as +5.83 mm/s.", "By Löwdin's projections, Au's d orbitals hold 9.61 electrons. These counts move charge from anions to cations, so they compare only between sites with like neighbours, and to about 0.03 electron.", "The isomer shift is against a source in Pt, from the density at the nucleus by a straight line that is fitted to the measured shifts of 12 sites. It misses those by nearly a fifth of their range, so the shift isn't given as a value."]}, "run_times": {"this_property": ["r²SCAN single point with electric field gradients, 2 runs (4 atoms, 800 eV cutoff): 70 s (16×16×16 k-mesh) and 2.5 min (22×22×22 k-mesh) on 4 vCPUs (Intel Xeon).", "r²SCAN single point (4 atoms, 13×13×13 k-mesh): 23 s on 4 vCPUs (Intel Xeon).", "Together these used 16 vCPU-minutes."]}}